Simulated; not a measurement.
{"formula": "BaSr3Au2", "space_group": "C2/m", "property": "Mössbauer parameters", "of": {"nucleus": "197Au"}, "method": {"name": "r²SCAN", "program": "dft", "known_error": "Those of linear gold(I) were 11 to 38% too small, and those of square-planar gold(III) up to 1.9 mm/s off, most of all where the measured one is near zero. These runs use the DFT code's usual PAW data, as the ground state did."}, "notes": ["The hyperfine field rests on the calculated magnetic order, leaves out its orbital and dipolar parts, which can be as large, and isn't given as a value. It has hardly been tested at this nucleus, and may be several times off.", "Spin–orbit coupling is left out, which can move the gradients at and beside Au. In our tests it moved some heavy elements' by next to nothing, and Bi's in Bi₂Se₃ by over half.", "The gradients are those of the magnetic state, whose order, uneven filling of the orbitals or slight distortion can give a site a gradient or an asymmetry that the structure's symmetry forbids.", "The line was fitted to shifts from −1.47 to +2.45 mm/s, so one outside that range may be further off."], "caution": "The crystal's structure or ground state is in some doubt; see the notes after the results.", "structure": {"cell": {"a": 21.21, "b": 4.298, "c": 11.544, "beta": 114.91}, "sites": [["Ba", "4i", 0.1138, 0, 0.143], ["Sr", "4i", 0.0109, 0, 0.679], ["Sr", "4i", 0.327, 0, 0.1044], ["Sr", "4i", 0.3222, 0, 0.4418], ["Au", "4i", 0.2462, 0, 0.7908], ["Au", "4i", 0.4805, 0, 0.1099]], "relaxed_in": "r²SCAN", "starting_structure": "a calculated one from the Alexandria database"}, "values": {"sites": {"Au1": {"isomer_shift_mm_per_s": null, "quadrupole_splitting_mm_per_s": 0.93, "Vzz_1e21_V_per_m2": 8.65, "asymmetry": 0.27, "Vzz_axis": "along b", "contact_hyperfine_field_T": null}, "Au2": {"isomer_shift_mm_per_s": null, "quadrupole_splitting_mm_per_s": -1.42, "Vzz_1e21_V_per_m2": -13.4, "asymmetry": 0.18, "Vzz_axis": "along c", "contact_hyperfine_field_T": null}}}, "ground_state": {"method": "r²SCAN", "program": "dft", "energy_above_hull_meV_per_atom": 52, "magnetic_order": "ferromagnetic", "kind_of_order_is_decided_in_this_method": false}, "notes_on_the_results": {"notes": ["The parameters are for atoms at rest. Velocities are for the γ ray of 77.3 keV. The splitting has the sign of eQVzz, for the ground level's tabulated quadrupole moment Q of +547 mb (Stone, IAEA, INDC(NDS)-0833, 2021). A site's number counts its element's sites in the structure's order.", "At Au1 the isomer shift comes out as +7.42 mm/s.", "At Au1 the calculation gives a contact hyperfine field of +35.4 T, counted as positive along the crystal's net spin moment.", "At Au2 the isomer shift comes out as +7.15 mm/s.", "At Au2 the calculation gives a contact hyperfine field of +27.4 T, counted as positive along the crystal's net spin moment.", "The isomer shift is against a source in Pt, from the density at the nucleus by a straight line that is fitted to the measured shifts of 12 sites. It misses those by nearly a fifth of their range, so the shift isn't given as a value.", "The remaining notes are on the crystal's structure and ground state.", "The magnetic order is undecided, since no order with opposed spins was tried. DFT often gives a metal weak moments that the real one lacks, so this one's may not be real."]}, "run_times": {"this_property": ["r²SCAN single point with electric field gradients (12 atoms, 450 k-points, spin-polarised): 2.6 min on 16 vCPUs (Intel Xeon).", "r²SCAN single point with electric field gradients on a coarser k-mesh as a check (12 atoms, 225 k-points, spin-polarised): 2.0 min on 16 vCPUs (Intel Xeon).", "Together these used 75 vCPU-minutes."]}}